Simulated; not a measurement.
{"formula": "NaLaP2O7", "space_group": "Pnma", "property": "spin–orbit splittings at the band edges", "method": {"name": "r²SCAN with spin–orbit coupling", "program": "dft", "known_error": "In our tests on 11 semiconductors with no atom heavier than tellurium, r²SCAN's split-off energies were typically 5% under the measured ones (in Carrier and Wei, arXiv:cond-mat/0403409), while its gaps are usually too narrow, and its spin splittings have had only one test against measurement (Sakano et al., arXiv:1205.3005)."}, "notes": ["The bands, and so the gap, were made self-consistent with spin–orbit coupling, with no atom moved.", "The crystal has an inversion, which with time reversal keeps every level twofold, so no band's spins are split.", "The remaining notes are on the crystal's structure and ground state.", "The gap in r²SCAN is typically 20 to 30% too narrow, by our tests."], "structure": {"cell": {"a": 8.654, "b": 5.324, "c": 12.733}, "sites": [["Na", "4c", 0.1203, 0.25, 0.0792], ["La", "4c", 0.1803, 0.25, 0.764], ["P", "4c", 0.0176, 0.25, 0.3194], ["P", "4c", 0.2681, 0.25, 0.4673], ["O", "4c", 0.0866, 0.25, 0.4362], ["O", "4c", 0.2697, 0.25, 0.5856], ["O", "4c", 0.3439, 0.25, 0.1746], ["O", "8d", 0.0735, 0.0094, 0.2659], ["O", "8d", 0.1583, 0.5148, 0.9216]], "relaxed_in": "r²SCAN", "starting_structure": "a calculated one from the Materials Project"}, "values": {"r²SCAN_gap_without_the_coupling_eV": 5.4, "r²SCAN_gap_with_the_coupling_eV": 5.37, "valence_top_at": "Γ", "conduction_bottom_at": "Γ", "valence_spin_splitting_meV": 0, "valence_spin_splitting_coefficient_α_eV_Å": 0, "conduction_spin_splitting_meV": 0, "conduction_spin_splitting_coefficient_α_eV_Å": 0}, "ground_state": {"method": "r²SCAN", "program": "dft", "energy_above_hull_meV_per_atom": 0, "magnetic_order": "none"}, "notes_on_the_results": {"notes": ["Without the coupling, neither edge is a threefold level that lies clear of the other bands, so no split-off energy is given."]}, "run_times": {"this_property": ["r²SCAN+SOC single point with band energies (44 atoms, 24 k-points, with a search for the band edges over many further k-points): 44 s on 16 vCPUs (AMD EPYC)."]}}